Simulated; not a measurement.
{"formula": "SrHgPb", "space_group": "P6_3mc", "property": "vacancy", "of": {"defect": "Hg vacancy", "charge": 0}, "method": {"name": "r²SCAN supercell, relaxed in a fixed cell", "program": "dft", "known_error": "In 25 pure metals the vacancy's energy was 0.3 eV from the measured one on average and up to 1.1 eV off; no alloy or metallic compound was checked, and of magnetic compounds only two oxides, whose O vacancies were 0.3 and 0.9 eV too high."}, "notes": ["It is in a supercell of 48 atoms that repeats every 10.1 Å.", "Its cell was run without spin, so no moment was looked for. The defect shifts the Fermi level of so small a cell, so the energy can lie 0.5 eV above a lone defect's.", "In the compound the chemical potential of Hg is at most its element's, and wherever it is lower, the vacancy costs less by as much.", "The values leave out spin–orbit coupling."], "caution": "Some of these results are doubtful; see the notes after them.", "structure": {"cell": {"a": 5.047, "c": 8.3}, "sites": [["Sr", "2a", 0, 0, 0], ["Hg", "2b", "1/3", "2/3", 0.1933], ["Pb", "2b", "1/3", "2/3", 0.7864]], "relaxed_in": "r²SCAN", "starting_structure": "a calculated one from the Materials Project"}, "values": {"formation_energy_with_its_atom_put_in_its_element_eV": 0.61, "the_same_with_no_atom_moved_eV": 0.89, "element_as": "solid Hg (space group R-3m)", "change_of_net_moment_muB": null}, "ground_state": {"method": "r²SCAN", "program": "dft", "energy_above_hull_meV_per_atom": 0, "magnetic_order": "none"}, "notes_on_the_results": {"notes": ["The energy with no atom moved is rough, since it adds the gain by relaxing as found on the relaxation's coarser k-points.", "Relaxing moves the nearest atoms: 4 Pb by between 0.17 Å inwards and 0.07 Å outwards; 3 Sr by 0.17 Å inwards.", "The final run's finer k-points lowered the vacancy's energy by 0.21 eV, which is included. A learned potential (PET-OMat) gave DFT its first guess, and found no other low minimum by pushing the atoms around this vacancy.", "The remaining notes are on the crystal's structure and ground state.", "Learned potentials relaxed some other structures of this formula and put them higher, and DFT didn't calculate them, so one may still be lower.", "Spin–orbit coupling takes the ground state's density of states at the Fermi level from 0.12 to 0.16 per eV per atom."]}, "run_times": {"this_property": ["The learned potential PET-OMat, relaxations of a supercell with a vacancy (47 atoms, 1 defect position): 34 s on 16 vCPUs (AMD EPYC).", "r²SCAN relaxation in a fixed cell, 2 runs (18 k-points): 39 s (47 atoms, 4 steps) and 44 s (48 atoms, 5 steps) on 16 vCPUs (AMD EPYC).", "r²SCAN single point, 2 runs (6 atoms): 11 s (144 k-points) and 29 s (1,152 k-points) on 4 vCPUs (AMD EPYC).", "r²SCAN single point, 2 runs (47 atoms): 27 s (18 k-points) and 1.8 min (144 k-points) on 16 vCPUs (AMD EPYC).", "Together these used 70 vCPU-minutes.", "Its runs, timed or not, include those on the perfect crystal, but not any shared ones behind its element's energy."]}}